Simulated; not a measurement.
{"formula": "Ti2Nb4Si3C3", "space_group": "C2/c", "property": "Bader charges", "method": {"name": "r²SCAN, with Bader's analysis of the density", "program": "our DFT code", "known_error": "In our tests on over 100 crystals, our DFT code's and VASP's mean charges of an element differed by 0.01 e in the median, and by about 0.3 e at most, in perchlorates, where our DFT code's match a calculation with all the electrons."}, "notes": ["A Bader charge is not an oxidation state: in a salt it's usually smaller, and in an alloy it also counts how the atoms share the space.", "Our own script averages the atoms' charges, and gives any maximum of the density on a bond between two like atoms of a non-metal or metalloid to those atoms.", "Electrons between the atoms, as in an electride, count as an atom's unless the density has a maximum there."], "values": {"mean_charges_e": {"Ti": 1.5, "Nb": 1.36, "Si": -0.95, "C": -1.87}, "mean_basin_volumes_Å3": {"Ti": 8.9, "Nb": 12.9, "Si": 19.0, "C": 11.7}}, "structure": {"cell": {"a": 9.393, "b": 5.443, "c": 13.045, "beta": 103.88}, "sites": [["Ti", "8f", 0.0528, 0.0831, 0.9088], ["Nb", "8f", 0.1158, 0.4162, 0.0975], ["Nb", "8f", 0.2178, 0.4168, 0.4025], ["Si", "4e", 0, 0.6048, 0.25], ["Si", "8f", 0.1561, 0.0737, 0.2501], ["C", "4c", 0.25, 0.25, 0], ["C", "8f", 0.0821, 0.2461, 0.5]], "relaxed_in": "r²SCAN", "starting_structure": "a calculated one from the Open Quantum Materials Database"}, "ground_state": {"method": "r²SCAN", "program": "our DFT code", "energy_above_hull_meV_per_atom": 91, "magnetic_order": "none"}, "run_times": {"this_property": ["Our DFT code, r²SCAN single point with Bader charges (24 atoms, 288 k-points): 19 s on 16 vCPUs (AMD EPYC)."]}}